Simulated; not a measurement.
{"formula": "Y4Ga3Si", "space_group": "Pmm2", "property": "phonon-limited electrical resistivity", "method": {"name": "An attempt at harmonic phonons and their coupling to each spin's electrons by linear response in PBEsol, without spin–orbit coupling", "program": "dft", "known_error": "It leaves out magnons and disorder of the spins, and in our tests it gave 0.24 to 0.79 times the measured resistivities of seven magnets that are ordered at 300 K, and Fe's current a polarisation of 21%, against 77% measured in a film (arXiv:2412.20531)."}, "notes": ["It's in PBEsol since we don't run r²SCAN's linear response on magnets."], "caution": "The crystal's structure or ground state is in some doubt; see the notes after the results.", "structure": {"cell": {"a": 4.006, "b": 4.317, "c": 10.792}, "sites": [["Y", "1a", 0, 0, 0], ["Y", "1b", 0, 0.5, 0.5004], ["Y", "1c", 0.5, 0, 0.2781], ["Y", "1d", 0.5, 0.5, 0.782], ["Ga", "1a", 0, 0, 0.7156], ["Ga", "1b", 0, 0.5, 0.2125], ["Ga", "1c", 0.5, 0, 0.5656], ["Si", "1d", 0.5, 0.5, 0.0667]], "relaxed_in": "r²SCAN", "starting_structure": "a calculated one from the Alexandria database"}, "values": {"resistivity_300K_microohm_cm": null}, "ground_state": {"method": "r²SCAN", "program": "dft", "energy_above_hull_meV_per_atom": 2, "magnetic_order": "ferromagnetic", "kind_of_order_is_decided_in_this_method": false}, "notes_on_the_results": {"notes": ["No value is given. PBEsol loses its moments, so the response would be of another state than the ground state's. Either state may be the real one.", "The remaining notes are on the crystal's structure and ground state.", "The magnetic order is undecided, since the lowest states are too close to rank with confidence. DFT often gives a metal weak moments that the real one lacks, so this one's may not be real."]}, "run_times": {"this_property": ["PBEsol single point, 3 runs (8 atoms): from 15 s (60 k-points, spin-polarised) to 1.9 min (528 k-points, spin-polarised) on 4 vCPUs (Intel Xeon), summing to 2.9 min.", "PBEsol relaxation (8 atoms, 210 k-points, 6 steps): 25 s on 4 vCPUs (Intel Xeon).", "Together these used 13 vCPU-minutes."]}}